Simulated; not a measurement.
{"formula": "BaLaAuSe3", "space_group": "P2_1/m", "property": "orbital make-up of the electronic states", "method": {"name": "r²SCAN+rVV10, with Löwdin's projections of the states", "program": "our DFT code", "known_error": "In our tests on 61 crystals, our DFT code and VASP agreed within 0.05 eV on a centre and 1 point on a share nine times in ten, but another choice of orbitals often changes a share by 10 to 60% of itself, and typically moves a centre by 0.1 eV, or by 0.3 for an early metal's d and 0.7 for a metal's p."}, "notes": ["Our DFT code projects the states on free atoms' orbitals, made orthogonal by Löwdin's method, and our own script averages over energy, so counts and shares are approximate.", "A shell's centre is the mean energy of the middle 80% of its filled states, over all its element's atoms, and its marks are the means around their 10% and 90% points. Its count includes its share of the bonds, so a formally empty shell has one too.", "Energies are from the valence-band top, and states are counted down to −12 eV, or −17 for Ba 5p, La 5d and Se 4p. A shell may have gaps between its marks, so its centre is a mean and needn't be a level. Weight in a distant band can pull a mark far out, and the centre too.", "The shares of the highest filled and the lowest empty state are means over any states that are degenerate with them. Those within 0.3 eV can differ, since a flatter band nearby can outweigh that state.", "The rest of the states lies in shells that aren't named, such as most elements' outer s, or in no orbital, as between the atoms. Most metals' empty p shells aren't projected on, so their neighbours' counts and shares take in part of that weight.", "The empty d shell of Ba is projected on for the shares, and not for the counts.", "The d shells of Ba and La are wide enough to take in part of the neighbours' states, so their weight in the filled states can be too high.", "The f shell of La is empty in the free atom, so its count is mixed in from other states, and its weight in the filled states depends much on the projection.", "These states are calculated without spin–orbit coupling, which would split Au 5d, Ba 5p and Se 4p."], "caution": "The crystal's structure or ground state is in some doubt; see the notes after the results.", "structure": {"cell": {"a": 8.911, "b": 4.311, "c": 9.505, "beta": 103.9}, "sites": [["Ba", "2e", 0.1906, 0.25, 0.2392], ["La", "2e", 0.6766, 0.25, 0.1695], ["Au", "2e", 0.0979, 0.25, 0.5861], ["Se", "2e", 0.0978, 0.25, 0.8657], ["Se", "2e", 0.5628, 0.25, 0.8409], ["Se", "2e", 0.7598, 0.25, 0.4901]], "relaxed_in": "r²SCAN+rVV10", "starting_structure": "a calculated one from the Alexandria database"}, "values": {"filled_shells": {"Ba 5p": {"electrons_per_atom": 6.0, "centre_eV": -13.04, "lower_mark_eV": -13.7, "upper_mark_eV": -12.0}, "La 5d": {"electrons_per_atom": 1.9, "centre_eV": null, "lower_mark_eV": null, "upper_mark_eV": -1.5}, "La 4f": {"electrons_per_atom": 0.2, "centre_eV": -1.62, "lower_mark_eV": -3.5, "upper_mark_eV": -0.8}, "Au 5d": {"electrons_per_atom": 9.7, "centre_eV": -3.68, "lower_mark_eV": -4.8, "upper_mark_eV": -1.4}, "Se 4p": {"electrons_per_atom": 4.9, "centre_eV": -2.4, "lower_mark_eV": -4.6, "upper_mark_eV": -1.0}}, "shares_within_0.3_eV_of_the_valence_band_top_percent": {"Se 4p": 60, "Au 5d": 30, "Ba 5d": 4, "La 5d": 3, "La 4f": 1, "the rest": 2}, "shares_within_0.3_eV_of_the_conduction_band_bottom_percent": {"La 5d": 32, "Ba 5d": 25, "Se 4p": 18, "La 4f": 2, "Au 5d": 1, "the rest": 21}, "shares_of_the_highest_filled_state_percent": {"Se 4p": 63, "Au 5d": 29, "Ba 5d": 4, "La 5d": 2, "La 4f": 1, "the rest": 1}, "shares_of_the_lowest_empty_state_percent": {"La 5d": 47, "Ba 5d": 34, "Se 4p": 9, "Au 5d": 1, "the rest": 10}}, "ground_state": {"method": "r²SCAN+rVV10", "program": "our DFT code", "energy_above_hull_meV_per_atom": 53, "magnetic_order": "none"}, "notes_on_the_results": {"notes": ["Part of La 5d lies far down, among the s bands, which pull its lower mark down to −11.4 eV, and can pull its centre too, which comes out at −3.40 eV, so neither is given as a value.", "The highest energy at which Ba 5p holds most of the states is −12.78 eV, with no empty range between that and the next filled states.", "The remaining notes are on the crystal's structure and ground state.", "Another structure of this formula, one built by analogy with a form of BaGdAuSe₃, in space group Cmcm, lies 44 meV per atom below the crystal.", "At its size, the gap in r²SCAN+rVV10 is typically 20 to 40% too narrow, by our tests, and can be under half the real one."]}, "run_times": {"this_property": ["Our DFT code, r²SCAN+rVV10 single point with density of states, 2 runs (12 atoms, 112 k-points, 546-point k-mesh for the density of states): 46 to 61 s each on 16 vCPUs (AMD EPYC).", "Of these, the runs added for the analysis of the shells (methods run: r²SCAN+rVV10) used 12 vCPU-minutes.", "Of these, the runs added for the analysis of the band edges (methods run: r²SCAN+rVV10) used 16 vCPU-minutes.", "A calculation may also rest on runs that weren't added for it."]}}